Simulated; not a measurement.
{"fragment": "CH3NHC", "formula": "C2H4N", "face": "Rh(111)", "about": "Part of a network of reactions for the thermal atomic layer deposition of Rh on itself. The slab was cut from the crystal at rev-vdW-DF2's lattice (a = 3.811 Å), and is 6.6 Å thick, with its lowest 50% of atoms held. In rev-vdW-DF2's tests of this slab with Cl, CO and an adatom, a finer k-mesh than the energies' moved an energy of adsorption by up to 0.01 eV (0.6%), a wider cell (where the site was the same) by 0.04 eV (2.1%), and more held layers by 0.06 eV (3.0%), where the percentages are of those energies' mean size. The clean slab has no moment in rev-vdW-DF2, but r²SCAN+rVV10 has a magnetic state that is 3 meV an atom lower, which isn't used.", "method": "Plane-wave PAW DFT. rev-vdW-DF2 made the structures and vibrations, from starts that learned potentials proposed, and r²SCAN+rVV10, optB88-vdW and RPBE are single points on those structures. optB88-vdW is close kin to rev-vdW-DF2, so their agreement shows little, and RPBE has no dispersion, so it binds large fragments too weakly. A star marks what is adsorbed. Each fragment is alone in its cell on a clean face, where a film that grows is crowded and rough. Energies are electronic, with no zero-point energy unless they say so. The slab is Rh64, with its lowest 32 atoms held, in a cell of 1.01 nm² by 25 Å, with a dipole correction. Its k-mesh is 2×2 shifted for structures and 3×3 shifted for energies, which are extrapolated from a Gaussian smearing of 0.2 eV. Each energy had a search for lower electronic states. rev-vdW-DF2's also tested for a magnet, and the other methods have spin only where it found one. Free molecules and solids were relaxed in rev-vdW-DF2 too, in cells and meshes of their own, and each method has one cutoff for them and the slab. Atoms count as bonded within 1.22 times the sum of their covalent radii plus 0.1 Å, and hollows of different stacking aren't told apart. Wavenumbers are with the slab held still, so by the reduced mass the stretch of a bond to one of its atoms is too low, by up to about half where that atom is much the lighter.", "search": "The learned potential PET-MAD relaxed 112 starts, which were made by docking it at random sites. It then tried 64 changes to the lowest. Another learned potential relaxed 144 more starts. DFT relaxed 4 of the proposed structures.", "known_errors": ["Against 9 binding energies of H, O and small molecules on Ru, Rh and Ir, derived from measurements, the mean absolute error was 0.33 eV (29% of the mean size) in rev-vdW-DF2, 0.49 (43%) in r²SCAN+rVV10, 0.33 (29%) in optB88-vdW and 0.29 (25%) in RPBE. In rev-vdW-DF2, all of them were too strong. RPBE's error is mostly that of NH₃ and two alkanes, which it binds too weakly or not at all. In rev-vdW-DF2, 7 differences between them of over 0.2 eV (0.61 on average) were 25% off, and 100% had the right sign. So rev-vdW-DF2 missed our pass mark (0.2 eV and 25%, with differences under 50% off and 85% right in sign). Trends between faces are barely tested. No measured case had a halogen, a precursor or a large ligand, or was on Mo or a compound.", "A random 75 early fragments were searched again, about three times as hard and from another seed. In rev-vdW-DF2 that found a state over 0.1 eV lower (3% of a mean formation energy) in 6 of them, by at most 0.8 eV. The larger ones among them had had about 50 to 65 starts on PET-MAD, where later ones have 112."], "formation_energy_eV": {"reaction": "2 CH4(g) + NH3(g) → CH3NHC* + 3.5 H2(g)", "rev-vdW-DF2": 1.27, "r²SCAN+rVV10": 1.45, "optB88-vdW": 1.3, "RPBE": 2.29, "range": "1.02 eV, 65% of their mean size (0.18 eV without RPBE)", "signs": "agree"}, "in_rev-vdW-DF2": {"bonded": "C to 3 Rh", "bonds_to_the_slab_Å": {"C1–Rh(s)": [1.97, 2.01, 2.04]}, "own_bonds_Å": {"C1–N2": 1.34, "N2–H3": 1.02, "N2–C4": 1.46, "C4–H5": 1.1, "C4–H6": 1.1, "C4–H7": 1.1}, "bader_charge_e": -0.06, "bader_charges_e": {"C1": 0.21, "N2": -1.11, "H3": 0.4, "C4": 0.34, "H5": 0.02, "H6": 0.04, "H7": 0.03}, "work_function_eV": {"clean": 5.43, "with_it": 4.45}, "d_band_centre_of_the_bonded_atoms_when_clean_eV": -1.77, "largest_move_of_a_slab_atom_Å": 0.09, "wavenumbers_cm-1": "36 83 107 151 234 329 400 404 602 976 1088 1120 1282 1383 1416 1432 1462 2926 2992 3039 3440", "poses_and_their_eV_above_it_on_the_structures_mesh": [["C to 3 Rh", 0.0], ["C to 3 Rh", 0.09]], "structure_Å": "C1 0.00 0.00 1.29; N2 -0.04 0.05 2.63; H3 -0.91 0.36 3.06; C4 1.02 -0.48 3.48; H5 0.92 -0.05 4.49; H6 1.99 -0.21 3.06; H7 0.96 -1.58 3.55; Rh(s) 1.36 -0.76 0.08; Rh(s) -0.04 1.63 0.08; Rh(s) -1.42 -0.75 0.08"}, "run_times": ["a search for a fragment's poses with the learned potential PET-MAD (71 atoms): 404 s on 16 vCPUs (Intel Xeon).", "relaxations with a learned potential, and not DFT (71 atoms): 15 s on one shared H100.", "rev-vdW-DF2 relaxation of a slab, 5 runs (64 to 71 atoms): 27 to 804 s each on 16 vCPUs (AMD EPYC, Intel Xeon).", "rev-vdW-DF2 single point on a slab, with a search for lower electronic states, 3 runs (64 to 71 atoms): 18 to 693 s each on 16 vCPUs (AMD EPYC, Intel Xeon).", "r²SCAN+rVV10 single point on a slab, with a search for lower electronic states, 2 runs (64 to 71 atoms): 101 to 527 s each on 16 vCPUs (AMD EPYC, Intel Xeon).", "optB88-vdW single point on a slab, with a search for lower electronic states, 2 runs (64 to 71 atoms): 40 to 47 s each on 16 vCPUs (AMD EPYC).", "RPBE single point on a slab, with a search for lower electronic states, 2 runs (64 to 71 atoms): 29 to 40 s each on 16 vCPUs (AMD EPYC).", "rev-vdW-DF2 force constants of an adsorbate by finite differences in the DFT code, 2 runs (71 atoms): 764 to 1,411 s each on 16 vCPUs (Intel Xeon)."]}